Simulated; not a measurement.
{"formula": "Cu9Al4", "space_group": "P-43m", "property": "relaxed structure and formation energy", "method": {"name": "r²SCAN", "program": "dft", "known_error": "On alloys and other crystals with few anions or none in our tests, it missed measured formation enthalpies by 0.05 eV per atom and volumes by 1.5% on average. Its competing phases and elements may have used any of our builds. Put on one zero, their energies agreed within 0.13 meV per atom in nine of ten, but about one magnetic run in fifty ended in another state."}, "notes": ["A learned potential took the relaxation's first steps, and DFT finished it. No distortion of lower symmetry was looked for, except any that an order of spins or orbitals brings, so the crystal may be unstable against one.", "The hull is built from a list of measured and predicted phases of these elements, in the same method. Most of those were relaxed by a learned potential and then loosely by DFT, which in a few left the potential's cell as it was.", "In our tests the cohesive energies of 22 transition metals missed by 0.4 eV per atom on average, and a compound carries its elements' errors in proportion.", "The states at the Fermi level are averaged over about 0.1 eV.", "A label such as Cu1 counts that element's sites, in the structure's order.", "The formation energy is relative to fcc Cu and fcc Al.", "Our list of phases has no other structure of this formula, so none was compared."], "structure": {"cell": {"a": 8.624}, "sites": [["Cu", "4e", 0.1051, 0.1051, 0.1051], ["Cu", "4e", 0.3308, 0.3308, 0.3308], ["Cu", "4e", 0.8255, 0.8255, 0.8255], ["Cu", "6f", 0.355, 0, 0], ["Cu", "6g", 0.1443, 0.5, 0.5], ["Cu", "12i", 0.1839, 0.1839, 0.5315], ["Al", "4e", 0.6208, 0.6208, 0.6208], ["Al", "12i", 0.3094, 0.3094, 0.0351]], "relaxed_in": "r²SCAN", "before_relaxation": {"source": "a calculated one from the Materials Project", "space_group": "P-43m", "cell": {"a": 8.618}, "sites": [["Cu", "4e", 0.105, 0.105, 0.105], ["Cu", "4e", 0.3299, 0.3299, 0.3299], ["Cu", "4e", 0.8264, 0.8264, 0.8264], ["Cu", "6f", 0.3545, 0, 0], ["Cu", "6g", 0.1448, 0.5, 0.5], ["Cu", "12i", 0.1841, 0.1841, 0.5319], ["Al", "4e", 0.6204, 0.6204, 0.6204], ["Al", "12i", 0.3095, 0.3095, 0.0349]]}}, "values": {"formation_energy_eV_per_atom": -0.23, "energy_above_hull_meV_per_atom": 0, "cohesive_energy_eV_per_atom": 4.03, "band_gap_eV": 0.0, "states_at_fermi_level_per_eV_per_atom": 0.22, "unenhanced_sommerfeld_coefficient_mJ_per_K2_per_mol_of_atoms": 0.51, "density_g_per_cm3": 7.04, "volume_Å3_per_atom": 12.33, "magnetic_order": "none", "dimensions_of_bonding": 3, "is_polar": false, "nearest_neighbours_Å": {"Cu–Al": 2.44, "Cu–Cu": 2.45}, "neighbours": {"Cu1": "9 Cu (3 at 2.51 and 6 at 2.56 Å) and 3 Al at 2.56 Å [icosahedron]", "Cu2": "6 Cu (3 at 2.49 and 3 at 2.62 Å) and 6 Al (3 at 2.56 and 3 at 2.57 Å) [distorted icosahedron]", "Cu3": "3 Al at 2.44 Å and 9 Cu (3 at 2.54, 3 at 2.56 and 3 at 2.64 Å) [distorted icosahedron]", "Cu4": "9 Cu at 2.45 to 2.71 Å and 4 Al at 2.71 Å", "Cu5": "7 Cu (1 at 2.49, 2 at 2.62 and 4 at 2.76 Å) and 6 Al (4 at 2.51 and 2 at 2.79 Å)", "Cu6": "6 Cu at 2.45 to 2.76 Å and 5 Al (1 at 2.50, 2 at 2.55 and 2 at 2.57 Å)", "Al1": "9 Cu (3 at 2.50, 3 at 2.51 and 3 at 2.57 Å) and 3 Al at 2.95 Å", "Al2": "11 Cu at 2.44 to 2.79 Å"}, "lowest_mixture_of_other_formulas": [{"formula": "Cu7Al3", "space_group": "P-1", "share_of_atoms": 0.769, "formation_energy_eV_per_atom": -0.214, "structure_is_by_analogy": true}, {"formula": "Cu2Al", "space_group": "Cmcm", "share_of_atoms": 0.231, "formation_energy_eV_per_atom": -0.223, "structure_is_by_analogy": true}], "energy_above_that_mixture_meV_per_atom": -14}, "measured": ["Measured on Cu9Al4 (γ2, body-centred cubic): band gap 0 eV (metallic, no gap).", "Measured: density 6.85 g/cm³ (γ).", "Measured: formation enthalpy -294 kJ/mol, or -0.234 eV/atom (298 K).", "Measured: formation enthalpy -294 kJ/mol (298 K)."], "notes_on_the_results": {"notes": ["The relaxed crystal is itself among the listed phases, one from the Materials Project, and the Materials Project or the COD lists a sample in its space group.", "No lower state came from starting with parallel spins."]}, "run_times": {"relaxation_and_ground_state": ["The learned potential PET-MAD, first guess at the structure, which DFT may not use (52 atoms): 12 s on 4 vCPUs (AMD EPYC).", "r²SCAN single point, 5 runs (52 atoms): from 37 s (54 k-points, light settings) to 1.7 min (54 k-points, spin-polarised, light settings) on 4 vCPUs, summing to 5.7 min.", "r²SCAN relaxation (52 atoms, 54 k-points, 5 steps): 3.5 min on 4 vCPUs (Intel Xeon Platinum 8488C).", "r²SCAN single point with band energies (52 atoms, 5×5×5 k-mesh, bands at 36 k-points): 52 s on 16 vCPUs (AMD EPYC).", "Together these used 51 vCPU-minutes."]}}